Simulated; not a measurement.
{"formula": "Pb4(CO3)Cl6·H2O", "space_group": "P2_1/m", "property": "effective masses", "method": {"name": "r²SCAN+rVV10 without spin–orbit coupling or phonons, as the bare bands' conductivity masses, averaged over each edge's carriers at 300 K", "program": "The DFT code and BoltzTraP2 26.3.1", "known_error": "Without spin–orbit coupling, masses in compounds of Tl, Pb, Bi, Po or At can be far off, and in our tests on two lead chalcogenides were about four times the measured ones or more."}, "notes": ["A carrier's mass is the harmonic mean over directions.", "The distance to the next band is the least at one k-point, among the states within 0.1 eV of the edge.", "Spin–orbit coupling on its heavy atoms can change the masses markedly.", "Coordinates of k are in the reciprocal axes of the conventional cell.", "The remaining notes are on the crystal's structure and ground state.", "The gap in r²SCAN+rVV10 is typically 20 to 30% too narrow, by our tests.", "With spin–orbit coupling a gap in r²SCAN+rVV10 is usually too narrow, so it needn't be nearer the real one than the gap without."], "values": {"electron_mass_mₑ": 0.57, "electron_masses_by_direction_mₑ": {"at 5° from the normal to the bc plane": 0.45, "along b": 0.63, "at 5° from c": 0.69}, "electron_density_of_states_mass_mₑ": 0.89, "effective_density_of_conduction_states_at_300_K_per_cm3": 2.1e+19, "conduction_bottom_at": "near k = (0, 0.39, 0.5)", "distance_to_the_next_conduction_band_eV": 0.0, "hole_mass_mₑ": 2.3, "hole_masses_by_direction_mₑ": {"along b": 1.4, "at 4° from a": 2.1, "at 4° from the normal to the ab plane": 7.9}, "hole_density_of_states_mass_mₑ": 2.2, "effective_density_of_valence_states_at_300_K_per_cm3": 8.2e+19, "valence_top_at": "zone-boundary point k = (0, 0, 0.5)", "distance_to_the_next_valence_band_eV": 0.01}, "structure": {"cell": {"a": 4.176, "b": 9.162, "c": 16.496, "beta": 91.68}, "sites": [["Pb", "2e", 0.2406, 0.25, 0.4631], ["Pb", "2e", 0.2498, 0.25, 0.9856], ["Pb", "4f", 0.3065, 0.5119, 0.7675], ["H", "4f", 0.258, 0.6667, 0.3976], ["C", "2e", 0.9097, 0.25, 0.7446], ["O", "2e", 0.173, 0.25, 0.7883], ["O", "2e", 0.7466, 0.25, 0.5655], ["O", "4f", 0.2094, 0.6273, 0.2788], ["Cl", "2e", 0.2143, 0.25, 0.2821], ["Cl", "2e", 0.7576, 0.25, 0.1043], ["Cl", "4f", 0.2606, 0.5495, 0.0863], ["Cl", "4f", 0.2666, 0.5296, 0.5869]], "relaxed_in": "r²SCAN+rVV10", "starting_structure": "a measured one from the Crystallography Open Database"}, "ground_state": {"method": "r²SCAN+rVV10", "program": "dft", "energy_above_hull_meV_per_atom": 0, "magnetic_order": "none"}, "run_times": {"this_property": ["r²SCAN+rVV10 single point with band energies, 7 runs (34 atoms, 16 k-points): from 8 s (bands at 1 k-point) to 82 s (bands at 320 k-points) on 16 vCPUs (AMD EPYC), summing to 5.1 min.", "BoltzTraP2, band interpolation and Boltzmann transport (34 atoms, 10 bands, 679 irreducible k-points): 23 s on 4 vCPUs (Intel Xeon).", "Together these used 83 vCPU-minutes."]}}